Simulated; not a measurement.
{"formula": "GaCr4Se8", "space_group": "F-43m", "property": "magnetic moments under pressure", "method": {"name": "r²SCAN, from cells of slightly less and more volume with the shape and atoms relaxed, at 0 K", "program": "dft", "known_error": "In our tests of r²SCAN on three strongly magnetic metals, the net moment's fall with pressure was within 12% of the measured one in two of them, but three times too small in YFe₂, and in 29 crystals whose d ln m/d ln V was 1 or more, another meta-GGA found no magnetic order in half, and typically differed by a factor of two in the rest."}, "notes": ["The remaining notes are on the crystal's structure and ground state.", "Without a U, r²SCAN can turn an insulating sulfide or selenide with moments into a metal, as r²SCAN did GaV₄S₈ in our tests, though most such metals had no gap in HSE06 either.", "r²SCAN can give a metal moments that are too large, or that the real one lacks, and can choose the wrong order."], "caution": "Some of these results are doubtful; see the notes after them.", "structure": {"cell": {"a": 10.413}, "sites": [["Ga", "4a", 0, 0, 0], ["Cr", "16e", 0.3828, 0.3828, 0.3828], ["Se", "16e", 0.1344, 0.1344, 0.1344], ["Se", "16e", 0.6202, 0.6202, 0.6202]], "relaxed_in": "r²SCAN", "starting_structure": "a calculated one, made by putting other elements into a structure from the Materials Project or the Crystallography Open Database and relaxing it with the learned potential PET-OMat"}, "values": {"log_moment_slope_with_log_volume": 0.55, "hydrostatic_bulk_modulus_GPa": 56.5}, "ground_state": {"method": "r²SCAN", "program": "dft", "energy_above_hull_meV_per_atom": 4, "magnetic_order": "ferromagnetic"}, "notes_on_the_results": {"notes": ["With 2% less and more volume (steps of 0.02 in ln V), and the shape and atoms relaxed, in the same magnetic order, the pressure changes by +1.19 and −1.07 GPa, which is a bulk modulus of 56.5 GPa.", "The integral of the spin density's size, which is 1.12 μB per atom, changes by −1.10% when squeezed and by +1.11% when stretched, so d ln m/d ln V is 0.55. The net moment doesn't change.", "Its elastic constants didn't settle whether the structure is mechanically stable, and these results are for it with its symmetry kept."]}, "run_times": {"this_property": ["r²SCAN relaxation in a fixed cell, 3 runs (13 atoms, 7×7×7 k-mesh, spin-polarised): from 22 s (1 step) to 73 s (5 steps) on 16 vCPUs (AMD EPYC), summing to 2.7 min."]}}